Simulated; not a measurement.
{"formula": "TaIrZn", "space_group": "Cmcm", "property": "Mössbauer parameters", "of": {"nucleus": "193Ir"}, "method": {"name": "r²SCAN", "program": "dft", "known_error": "These runs use's own PAW data, which differ from the ground state's."}, "notes": ["Spin–orbit coupling is left out, which can move the gradients at and beside Ta and Ir. In our tests it moved some heavy elements' by next to nothing, and Bi's in Bi₂Se₃ by over half."], "values": {"sites": {"Ir": {"isomer_shift_mm_per_s": 1.64, "quadrupole_splitting_mm_per_s": 1.64, "Vzz_1e21_V_per_m2": 9.89, "asymmetry": 0.69, "Vzz_axis": "along c"}}}, "structure": {"cell": {"a": 4.249, "b": 8.738, "c": 5.064}, "sites": [["Ta", "4c", 0, 0.2885, 0.25], ["Ir", "4c", 0, 0.6101, 0.25], ["Zn", "4a", 0, 0, 0]], "relaxed_in": "r²SCAN", "starting_structure": "a calculated one, made by putting other elements into a structure from the Materials Project or the Crystallography Open Database and relaxing it with the learned potential PET-OMat"}, "ground_state": {"method": "r²SCAN", "program": "dft", "energy_above_hull_meV_per_atom": 0, "magnetic_order": "none"}, "notes_on_the_results": {"notes": ["The parameters are for atoms at rest. Velocities are for the γ ray of 73 keV. The splitting has the sign of eQVzz, for the ground level's tabulated quadrupole moment Q of +751 mb (Stone, IAEA, INDC(NDS)-0833, 2021).", "By Löwdin's projections in the DFT code, Ir's d orbitals hold 8.04 electrons, and dxy + dx²−y² − (dxz + dyz)/2 − dz² is +0.04, with z along the axis of Vzz. These counts move charge from anions to cations, so they compare only between sites with like neighbours, and to about 0.03 electron. A positive imbalance makes Vzz more positive, but uneven p orbitals, which aren't counted, often outweigh it.", "The isomer shift is against Ir metal, from the density at the nucleus by a straight line that is fitted to the measured shifts of 7 sites. So few sites make the known error itself unsure, and five of them are complex ions, which we calculated in salts of our own choice."]}, "run_times": {"this_property": ["r²SCAN single point with electric field gradients (6 atoms, 4,320 k-points): 3.9 min on 4 vCPUs (Intel Xeon).", "r²SCAN single point with electric field gradients on a coarser k-mesh as a check (6 atoms, 2,160 k-points): 76 s on 4 vCPUs (Intel Xeon).", "r²SCAN single point (6 atoms, 960 k-points): 26 s on 4 vCPUs (AMD EPYC).", "Together these used 22 vCPU-minutes."]}}